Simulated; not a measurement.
{"formula": "Co4Al3Si", "space_group": "P4/mmm", "property": "surface energy and work function", "of": {"face": "(0 0 1)", "terminations": ["Al, with Co at 1.42 Å, Al at 2.86 Å and Co at 4.30 Å beneath it as cut", "Co, with Si at 1.30 Å beneath it as cut"]}, "method": {"name": "r²SCAN on a slab", "program": "dft", "known_error": "In our r²SCAN tests on four faces of Fe and Ni, work functions were 0.25 to 1.0 eV too low, and Fe's mean surface energy matched measurement; other magnets' are untested."}, "notes": ["The slab was started in the crystal's magnetic order, and no other was tried at the face.", "The surface stress is rough: in our test on one face of a metal, it went from 0.8 to 1.9 N/m with the mesh and the thickness.", "The moments are sizes, for each element's outermost atoms, however deep those lie. Each is within a sphere whose radius is about 0.4 of its atom's shortest bond, so a change in that bond at the face changes the value by that alone.", "The cut breaks 51.1 Co–Al (2.49 Å) and 12.8 Al–Si (2.81 Å) bonds per nm², for the two new faces together.", "The slab's two sides differ, so its energy and stress are their means, and any pair of numbers is in the order of the terminations.", "The slab is bare and stoichiometric. A learned potential (PET-OMat) chose its cut and starting positions, from which r²SCAN relaxed it, with its middle held. A reconstruction may have been missed, and no other thickness was tried.", "The remaining notes are on the crystal's structure and ground state.", "r²SCAN puts the magnetic metals Cr, Fe and Co too low in energy beside many of their compounds, so one that has been made can seem unstable, most of all where that element is among its competing phases.", "r²SCAN can give a metal moments that are too large, or that the real one lacks, and can choose the wrong order."], "caution": "Some of these results are doubtful; see the notes after them.", "structure": {"cell": {"a": 2.798, "c": 11.334}, "sites": [["Co", "2g", 0, 0, 0.1271], ["Co", "2g", 0, 0, 0.3852], ["Al", "1c", 0.5, 0.5, 0], ["Al", "2h", 0.5, 0.5, 0.2524], ["Si", "1d", 0.5, 0.5, 0.5]], "relaxed_in": "r²SCAN", "starting_structure": "a calculated one from the Alexandria database", "slab": {"atoms": 8, "thickness_A": 11.3, "surface_cell": {"a": 2.8, "b": 2.8, "gamma": 90.0}}}, "values": {"mean_surface_energy_J_per_m2": 2.58, "work_function_eV": [3.71, 4.38], "mean_tensile_surface_stress_averaged_over_directions_N_per_m": 1.2, "outer_atoms_move_out_from_slab_middle_A": [{"Al": -0.06}, {"Co": -0.08}], "moment_within_spheres_of_topmost_atoms_μB": [{"Co": 0.76}, {"Co": 0.98}], "their_moment_within_spheres_in_the_crystal_μB": [{"Co": 0.27}, {"Co": 0.73}]}, "ground_state": {"method": "r²SCAN", "program": "dft", "energy_above_hull_meV_per_atom": 13, "magnetic_order": "ferromagnetic"}, "notes_on_the_results": {"notes": ["Another cut of this face, which the learned potential puts about as low or lower, wasn't calculated to the end or failed a check."]}, "run_times": {"this_property": ["The learned potential PET-OMat, first guess at the structure, which DFT may not use (8 atoms): 9 s on 4 vCPUs (AMD EPYC).", "The learned potential PET-OMat, screening and relaxations of candidate slabs, 3 runs (at most 96 atoms): from 25 s (1 face) to 3.0 min (15 faces) on 16 vCPUs (AMD EPYC), summing to 3.9 min.", "r²SCAN relaxation in a fixed cell, 6 runs (spin-polarised, cell with vacuum): from 25 s (16 atoms, 100 k-points, 4 steps) to 7.1 min (32 atoms, 52 k-points, 8 steps) on 16 vCPUs (Intel Xeon), summing to 17 min.", "r²SCAN single point, 7 runs (spin-polarised): from 23 s (8 atoms, 2,400 k-points) to 5.1 min (48 atoms, 70 k-points, cell with vacuum) on 16 vCPUs, summing to 10 min.", "r²SCAN single point, 2 runs (cell with vacuum): 27 s (16 atoms, 196 k-points) and 46 s (8 atoms, 400 k-points, spin-polarised) on 4 vCPUs (Intel Xeon).", "Together these used 8.3 vCPU-hours.", "These runs were for 5 cuts of its faces together."]}}